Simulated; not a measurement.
{"formula": "Na3Y2MoO6", "space_group": "C2/m", "property": "relaxed structure and formation energy", "method": {"name": "r²SCAN+U (U = 2.7 eV on Mo)", "program": "our DFT code", "known_error": "On oxides and halides with a U in our tests, it missed measured formation enthalpies by 0.03 eV per atom and volumes by 1% on average. Its competing phases and elements may have used any of our builds. Put on one zero, their energies agreed within 0.13 meV per atom in nine of ten, but about one magnetic run in fifty ended in another state."}, "notes": ["The hull is built from a list of measured and predicted phases of these elements, in the same method. Most of those were relaxed by a learned potential and then loosely by DFT, which in a few left the potential's cell as it was.", "The energies of the metals with a U, and of O₂, F₂ and Cl₂, each have a shift that is fitted to measured formation enthalpies.", "A label such as Na1 counts that element's sites, in the structure's order.", "The formation energy is relative to bcc Na, hcp Y (ferromagnetic in r²SCAN, unlike the real metal; the moments lower that metal by about 40 meV per Y atom), Mo's fitted energy and O₂'s fitted energy.", "Our list of phases has no other structure of this formula, so none was compared.", "In r²SCAN+U, our DFT code puts Mo₂O₃, of which our lists have no measured sample, 0.2 eV per Mo below a mixture of Mo and MoO₂, with the metal at its fitted energy. VASP, whose U acts on other orbitals, puts it 0.1 eV above. So the energy of a reaction in which trivalent Mo changes its valence is unsure by a few tenths of an eV per Mo, which can bear on the energy above the hull. The U also works against Mo–Mo bonds, and removes the pairs of MoO₂'s measured structure.", "Its gap is called direct or indirect in the zone of the magnetic cell, which is twice as large as the crystal's primitive cell and folds its bands.", "The gap in r²SCAN+U may be too narrow, but a U on Mo or W can also open a gap in a crystal that is really a metal.", "r²SCAN+U can choose the wrong magnetic order, or give one to a crystal that really has none."], "values": {"formation_energy_eV_per_atom": -2.723, "energy_above_hull_meV_per_atom": 22, "band_gap_eV": 3.47, "gap_is_direct": true, "least_direct_gap_eV": 3.47, "density_g_per_cm3": 4.64, "volume_Å3_per_atom": 13.08, "magnetic_order": "antiferromagnetic", "kind_of_order_is_decided_in_this_method": true, "net_moment_μB_per_formula_unit": 0.0, "dimensions_of_bonding": 3, "is_polar": false, "nearest_neighbours_Å": {"Mo–O": 2.19, "Y–O": 2.27, "Na–O": 2.41}, "neighbours": {"Na1": "6 O (4 at 2.46 and 2 at 2.52 Å) [NaO₆ octahedron, angles 82 to 98°]", "Na2": "6 O (2 at 2.41, 2 at 2.45 and 2 at 2.58 Å) [NaO₆ octahedron, angles 83 to 98°]", "Y": "6 O at 2.27 Å [YO₆ octahedron, angles 82 to 96°]", "Mo": "6 O at 2.19 Å [MoO₆ octahedron, angles 86 to 94°]", "O1": "1 Mo at 2.19 Å, 2 Y at 2.27 Å and 3 Na (2 at 2.41 and 1 at 2.52 Å)", "O2": "1 Mo at 2.19 Å, 2 Y at 2.27 Å and 3 Na (1 at 2.45, 1 at 2.46 and 1 at 2.58 Å)"}, "shortest_distances_of_other_pairs_Å": {"Na–Na": 3.18, "Na–Mo": 3.3, "Y–Y": 3.32, "Y–Mo": 3.32, "Na–Y": 3.34}, "lowest_mixture_of_other_formulas": [{"formula": "NaYO2", "space_group": "C2/c", "share_of_atoms": 0.667, "formation_energy_eV_per_atom": -3.127, "structure_is_from": "the Materials Project"}, {"formula": "NaMoO2", "space_group": "R-3m", "share_of_atoms": 0.333, "formation_energy_eV_per_atom": -1.982, "structure_is_from": "the Materials Project"}], "energy_above_that_mixture_meV_per_atom": 22}, "structure": {"cell": {"a": 5.751, "b": 9.965, "c": 5.795, "beta": 109.12}, "sites": [["Na", "2a", 0, 0, 0], ["Na", "4g", 0, 0.3407, 0], ["Y", "4h", 0, 0.167, 0.5], ["Mo", "2d", 0, 0.5, 0.5], ["O", "4i", 0.2471, 0, 0.712], ["O", "8j", 0.2321, 0.3388, 0.714]], "relaxed_in": "r²SCAN+U (U = 2.7 eV on Mo)", "before_relaxation": {"source": "a calculated one from the Alexandria database", "space_group": "C2/m", "cell": {"a": 5.818, "b": 10.081, "c": 5.896, "beta": 109.02}, "sites": [["Na", "2a", 0, 0, 0], ["Na", "4g", 0, 0.3402, 0], ["Y", "4h", 0, 0.167, 0.5], ["Mo", "2d", 0, 0.5, 0.5], ["O", "4i", 0.2456, 0, 0.7115], ["O", "8j", 0.2323, 0.3381, 0.7129]]}}, "notes_on_the_results": {"notes": ["DFT reaches this structure both by itself and after a learned potential has taken the relaxation's first steps. No distortion of lower symmetry was looked for, except any that an order of spins or orbitals brings, so the crystal may be unstable against one.", "The lowest orders that were compared lie within 1 meV per magnetic atom of each other, so in this method the crystal would order only below about 10 K, if at all, unless other pairs of spins couple more strongly.", "Through its 6 O, each Na shares edges with 6 Na, 4 Y and 2 Mo, and corners with 4 Y and 2 Mo. Through its 6 O, Y shares edges with 6 Na, 3 Y and 3 Mo, and corners with 6 Na. Through its 6 O, Mo shares edges with 6 Na and 6 Y, and corners with 6 Na.", "Occupations of the d shells' natural orbitals, out of 1 for each spin, with U = 2.7 eV on Mo: Mo, majority 0.99, 0.98 × 2, 0.30 × 2 and minority 0.25 × 2, 0.11 × 3."]}, "run_times": {"relaxation_and_ground_state": ["The learned potential PET-MAD, first guess at the structure, which DFT may not use (12 atoms): 13 s on 4 vCPUs (AMD EPYC).", "Our DFT code, r²SCAN+U single point, 10 runs: from 5 s (12 atoms, 36 k-points, light settings) to 16 s (12 atoms, 63 k-points, spin-polarised) on 4 vCPUs, summing to 92 s.", "Our DFT code, r²SCAN+U single point, 3 runs (spin-polarised): from 5 s (24 atoms, 24 k-points, light settings) to 16 s (12 atoms, 294 k-points) on 16 vCPUs, summing to 35 s.", "Our DFT code, r²SCAN+U relaxation, 2 runs (12 atoms, spin-polarised): 10 s (63 k-points, 7 steps) and 11 s (36 k-points, 5 steps) on 16 vCPUs (Intel Xeon).", "Our DFT code, r²SCAN+U single point with band energies, 2 runs (24 atoms, 147 k-points, spin-polarised): 39 s (bands at 77 k-points) and 46 s (bands at 49 k-points) on 16 vCPUs (Intel Xeon).", "Together these used 45 vCPU-minutes."]}}